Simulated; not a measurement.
{"formula": "La2ZnCoO6", "space_group": "R-3", "property": "refractive index and optical absorption", "method": {"name": "r²SCAN+U by independent particles, moved to HSE06's gap, without excitons, local fields, phonons or spin–orbit coupling", "program": "dft", "known_error": "We have no test on magnets, and in our tests on 54 other crystals with direct gaps over 1.2 eV, it missed the refractive index measured below the gap by 3% on average."}, "notes": ["In a magnet one shift for all transitions is crude, and those within an ion's own shell, which colour many such crystals, are missing. r²SCAN+U misplaces the f levels of La, so the transitions from or to them are unreliable.", "The onsets share the error of HSE06's gap. In our tests on 44 magnetic insulators of 3d metals, HSE06 missed the measured gap, mostly an edge of absorption, by 0.7 eV on average, and was usually too wide.", "The remaining notes are on the crystal's structure and ground state.", "In our tests on oxides, the gap in r²SCAN with a U missed measured ones by 0.5 eV on average, and was about as often too wide as too narrow.", "r²SCAN+U can choose the wrong magnetic order, or give one to a crystal that really has none."], "structure": {"cell": {"a": 5.52, "c": 13.186}, "sites": [["La", "6c", 0, 0, 0.2506], ["Zn", "3a", 0, 0, 0], ["Co", "3b", 0, 0, 0.5], ["O", "18f", 0.0161, 0.449, 0.2478]], "relaxed_in": "r²SCAN+U (U = 2.3 eV on Co)", "starting_structure": "a calculated one from the Materials Project"}, "values": {"refractive_index_at_long_wavelengths": 2.53, "electronic_permittivity": 6.42, "refractive_index_at_589_nm": 2.8, "refractive_index_at_589_nm_by_polarisation": {"across c": 2.82, "along c": 2.77}, "birefringence_at_long_wavelengths": 0.039, "birefringence_at_589_nm": 0.052, "abbe_number": null, "onset_of_direct_absorption_at_1_per_μm_eV": 2.6, "onset_above_band_gap_eV": 0.03, "onset_of_direct_absorption_at_10_per_μm_eV": 2.88, "direct_absorption_at_589_nm_per_μm": 0, "efficiency_of_an_ideal_solar_cell_0.5_μm_thick_by_direct_absorption_percent": 10.5}, "ground_state": {"method": "r²SCAN+U", "program": "dft", "energy_above_hull_meV_per_atom": 0, "magnetic_order": "antiferromagnetic"}, "notes_on_the_results": {"notes": ["Every transition is moved up by 0.98 eV, which makes the least direct gap 2.59 eV, as in HSE06. That is also its band gap, to within 0.02 eV.", "The transition across r²SCAN+U's least direct gap is weak: its Kane energy 2|p|²/m is 0.22 eV, as a mean over polarisations (0.27 across c and 0.10 along c). The first transition at that point whose mean Kane energy is 1 eV or more lies 0.78 eV higher.", "The polarisations' onsets lie close together: their spread, from where one reaches 1 per μm to where all do, is 0.05 eV.", "Up to 10 eV, the mean ε₂, smoothed, has peaks of 12 at 3.4 eV, 4.0 at 7.4 eV and 6.2 at 9.2 eV.", "The mean index rises by 0.3755 from 656 to 486 nm, for an Abbe number of 4.8, which doesn't count, since the crystal absorbs at or near those wavelengths.", "Sunlight (AM1.5G) offers 5.4 mA/cm² above the band gap of 2.57 eV, of which a film 500 nm thick on a mirror, with no reflection at its front, absorbs 5.0. With only the radiative loss of a perfect absorber with that gap, a film's efficiency would be 10.5%."]}, "run_times": {"this_property": ["HSE06 single point with band energies (20 atoms, 32 k-points, bands at 1 k-point, spin-polarised): 2.9 min on 16 vCPUs (AMD EPYC).", "r²SCAN+U single point with independent-particle optics, 2 runs (20 atoms, 200 k-points, spin-polarised): 41 s (1 k-point for the optics, 86 empty bands) and 9.3 min (112 empty bands) on 16 vCPUs (AMD EPYC).", "Together these used 3.4 vCPU-hours."]}}